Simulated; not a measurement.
{"formula": "Mg2Cd3Se5", "space_group": "I-4m2", "property": "point defect", "of": {"defect": "Se vacancy", "site": ["Se", "2c", 0, 0.5, 0.25]}, "method": {"name": "r²SCAN+rVV10 supercell at one k-point, searched from several starting structures in PBEsol, corrected for its size, and set against HSE06's band edges", "program": "VASP 6.6.1, with our DFT code for the band edges and the permittivity, and pydefect 0.10.1 for the correction", "known_error": "Seven anion vacancies' levels were 0.6 eV from measured ones on average; formation energies were 0.5 eV off for Schottky and Frenkel pairs, nearly all in halides, and a like calculation of neutral oxygen vacancies was 0.8 eV off."}, "notes": ["Charges from +2 to −2 were calculated, in a supercell of 50 atoms whose images lie 9.6 Å apart. There, at one mean-value k-point, away from Γ, VASP relaxed 15 defect structures with PBEsol, and then, with r²SCAN+rVV10, the best at each charge that the defect held. A relaxation stops, often at its first step in the second functional, once it is predicted to gain under 4 meV more in the first or 8 meV in the second, and that gain is counted. One that runs out of steps may have up to 50 meV left. The size correction (after Kumagai and Oba) uses a static permittivity of 8.2 to 8.4 by axis. Of three sites it is on the one that is lowest at a charge of +2, by 0.26 and 0.32 eV in PBEsol. Its other charges were started only there, and on another site its levels may differ.", "The remaining notes are on the crystal's structure and ground state.", "The gap in r²SCAN+rVV10 is typically 20 to 30% too narrow, by our tests."], "caution": "Some of these results are doubtful; see the notes after them.", "structure": {"cell": {"a": 4.272, "c": 30.034}, "sites": [["Mg", "4e", 0, 0, 0.4008], ["Cd", "2a", 0, 0, 0], ["Cd", "4e", 0, 0, 0.1984], ["Se", "2c", 0, 0.5, 0.25], ["Se", "4f", 0, 0.5, 0.0518], ["Se", "4f", 0, 0.5, 0.6466]], "relaxed_in": "r²SCAN+rVV10", "starting_structure": "a calculated one, made by putting other elements into a structure from the Materials Project or the Crystallography Open Database and relaxing it with the learned potential PET-OMat"}, "values": {"host_band_gap_eV": 2.25, "stable_charges": [2, 0], "transition_levels": [{"charges": "+2/0", "above_valence_band_eV": 1.05, "below_conduction_band_eV": 1.21}], "formation_energy_with_fermi_level_at_valence_band_top_eV": {"+2": -0.64, "0": 1.46, "-1": 3.89, "-2": 6.44}, "formation_energy_with_fermi_level_in_mid_gap_eV": 1.46, "growth_for_these_energies": {"favours_the_defect": "most", "chemical_potentials_from_elements_at_0_K_eV": {"Se": -1.45}, "in_equilibrium_with": ["the phases into which the crystal would decompose, in its place", "elemental Cd", "solid CdSe from the Materials Project"]}, "opposite_growth": {"chemical_potentials_from_elements_at_0_K_eV": {"Se": -0.07}, "in_equilibrium_with": ["the phases into which the crystal would decompose, in its place", "solid MgSe from the Materials Project", "solid MgSe₂ from the Materials Project"], "adds_to_formation_energy_eV": 1.39}}, "ground_state": {"method": "r²SCAN+rVV10", "program": "our DFT code", "energy_above_hull_meV_per_atom": 12, "magnetic_order": "none"}, "notes_on_the_results": {"notes": ["Aligned by the mean electrostatic potential, HSE06's valence-band top lies 0.30 eV below r²SCAN+rVV10's, and its conduction-band bottom 0.19 eV above r²SCAN+rVV10's, whose gap is 1.77 eV with the supercell's settings. Unless it is said below, a deep level stays put while those edges move, so its depth changes by that edge's shift.", "The level (+2/0) takes more than one electron at once (negative U), and there the charge +1 lies 0.37 eV higher with its electron self-trapped (and its self-interaction taken out). No negative state was found to be stable in the gap (though the crossing (0/−1) lies only 0.17 eV inside the conduction band).", "At a charge of +2, its 4 nearest Cd (at first 2.64 Å away) move about 0.65 Å outwards. At a charge of 0, its 4 nearest Cd (at first 2.64 Å away) move by up to 0.5 Å outwards and 0.7 Å inwards.", "At a charge of −2 it or the atoms near it can rearrange, but the best such structure that was found misses being stable by 0.47 eV where it comes nearest: its 4 nearest Cd (at first 2.64 Å away) move about 0.6 Å inwards.", "These energies put the crystal 12 meV per atom above its competing phases of other formulas, which is within the functional's error, so it is taken as level with them, which narrows the chemical potentials' range or fixes them.", "The following capture's numbers are only for information, and aren't settled, since one of its two states is never stable. At a charge of +1 the defect can capture a hole from the valence-band top, which frees 1.42 eV. The atoms then move, by 14.3 amu^½ Å in mass-weighted distance, and give 1.07 eV to phonons, so the emission peaks at 0.35 eV. Of that relaxation, 0.10 eV is the correction for the cell's size, mostly for the ions' polarisation beyond it. The motion and its forces are only those within the cell. By the forces that set off that motion, the phonons' mean energy is 11 meV, and so the Huang–Rhys factor is 100. That makes the band 0.25 eV wide at half its height in the cold, and 0.56 eV at 300 K. The two states' parabolas cross 0.03 eV up, which is the classical barrier to capture without light. Any error in HSE06's gap passes into these energies. This capture is at the level (+2/+1), 1.42 eV above the valence-band top and 0.84 eV below the conduction-band bottom. That isn't among the levels above, since the state at a charge of +1 misses being stable by 0.37 eV where it comes nearest. In that state the electron traps itself. 32% of its orbital is on one Cd, with 27% in all on three Se nearby. The Cd's 3 bonds to Se, of 2.56 Å, lengthen by 0.15 Å. The Cd moves 1.04 Å relative to those neighbours.", "With the Fermi level at the valence-band top, the formation energy is 0.78 eV at a charge of +1. By these runs that charge is never stable.", "With the Fermi level less than 0.32 eV above the valence-band top its energy is below zero, so it would form until it had pushed the Fermi level back."]}, "run_times": {"this_property": ["Our DFT code, r²SCAN single point, 2 runs (10 atoms): 13 s (49 k-points) and 19 s (144 k-points) on 4 vCPUs (AMD EPYC).", "Our DFT code, r²SCAN single point with band energies, 2 runs (10 atoms, 49 k-points): 12 s (bands at 3 k-points) and 20 s (bands at 33 k-points) on 4 vCPUs (AMD EPYC).", "Our DFT code, HSE06 single point (10 atoms, 49 k-points): 53 s on 16 vCPUs (AMD EPYC).", "Our DFT code, r²SCAN single point with band energies (10 atoms, 81 k-points, bands at 4 k-points): 10 s on 4 vCPUs (Intel Xeon 6975P-C).", "Our DFT code, r²SCAN DFPT Γ-point phonons, permittivity and Born charges with their ground state (10 atoms, 81 k-points, further k-points of its own for the field's response): 3.2 min on 4 vCPUs (Intel Xeon 6975P-C).", "pydefect, finite-size charge corrections, 19 runs: 2 to 4 s each on 4 vCPUs, summing to 53 s.", "Its runs, timed or not, include those on the perfect crystal, and any on an element, but not those behind its hull of competing phases."]}}